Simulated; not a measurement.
{"formula": "SrMg2AuZn", "space_group": "I4mm", "property": "Mössbauer parameters", "of": {"nucleus": "197Au"}, "method": {"name": "r²SCAN", "program": "dft", "known_error": "Those of linear gold(I) were 11 to 38% too small, and those of square-planar gold(III) up to 1.9 mm/s off, most of all where the measured one is near zero."}, "notes": ["Spin–orbit coupling is left out, which can move the gradients at and beside Au. In our tests it moved some heavy elements' by next to nothing, and Bi's in Bi₂Se₃ by over half.", "The line was fitted to shifts from −1.47 to +2.45 mm/s, so one outside that range may be further off."], "structure": {"cell": {"a": 4.428, "c": 12.131}, "sites": [["Sr", "2a", 0, 0, 0], ["Mg", "4b", 0, 0.5, 0.2462], ["Au", "2a", 0, 0, 0.6087], ["Zn", "2a", 0, 0, 0.3935]], "relaxed_in": "r²SCAN", "starting_structure": "a calculated one from the Open Quantum Materials Database"}, "values": {"sites": {"Au": {"isomer_shift_mm_per_s": null, "quadrupole_splitting_mm_per_s": -1.57, "Vzz_1e21_V_per_m2": -14.8, "asymmetry": 0, "Vzz_axis": "along c (towards a neighbouring Zn)"}}}, "ground_state": {"method": "r²SCAN", "program": "dft", "energy_above_hull_meV_per_atom": 25, "magnetic_order": "none"}, "notes_on_the_results": {"notes": ["The parameters are for atoms at rest. Velocities are for the γ ray of 77.3 keV. The splitting has the sign of eQVzz, for the ground level's tabulated quadrupole moment Q of +547 mb (Stone, IAEA, INDC(NDS)-0833, 2021).", "At Au the isomer shift comes out as +5.99 mm/s.", "By Löwdin's projections in the DFT code, Au's d orbitals hold 9.78 electrons, and dxy + dx²−y² − (dxz + dyz)/2 − dz² is +0.01, with z along the axis of Vzz. These counts move charge from anions to cations, so they compare only between sites with like neighbours, and to about 0.03 electron. A positive imbalance makes Vzz more positive, but uneven p orbitals, which aren't counted, often outweigh it.", "The isomer shift is against a source in Pt, from the density at the nucleus by a straight line that is fitted to the measured shifts of 12 sites. It misses those by nearly a fifth of their range, so the shift isn't given as a value."]}, "run_times": {"this_property": ["r²SCAN single point with electric field gradients (5 atoms, 4,000 k-points): 62 s on 4 vCPUs (Intel Xeon).", "r²SCAN single point with electric field gradients on a coarser k-mesh as a check (5 atoms, 1,600 k-points): 18 s on 4 vCPUs (Intel Xeon).", "r²SCAN single point (5 atoms, 800 k-points): 23 s on 4 vCPUs (AMD EPYC).", "Together these used 6.9 vCPU-minutes."]}}